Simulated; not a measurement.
{"material": "amorphous Hf₄₆Zr₃₆Al₁₈ oxynitride with 13% N", "family": "amorphous high-κ oxides", "design": {"base": "Hf", "second": "Zr", "second_percent": 36, "third": "Al", "third_percent": 18, "fourth": null, "fourth_percent": 0, "nitrogen": 13}, "nominal_atomic_percent": {"Al": 6.44, "Hf": 16.47, "N": 8.35, "O": 55.86, "Zr": 12.89}, "method": "One cell of this glass, which learned potentials quenched from the melt and DFT then relaxed. One cell's values scatter about the glass's. Springs kept the hot anions from pairing. So fast a quench leaves more disorder than a real glass has, and the composition may really crystallise or unmix. VASP then calculated the cells in r²SCAN+rVV10 at one k-point, without spin. A cell counts as relaxed if no force is over 0.15 eV/Å. A learned potential proposes how the ions follow a strain or a field, and directions in which it slides are pinned. That can leave one cell's modulus a fifth too high. The moduli are Voigt's averages, an upper bound. Neighbours are counted within 1.32 times the cation's usual distance to its three nearest anions, and their means are over the cations. The mean bond length averages each kind of bond's median. The formation energy is from the elements' crystals and molecules, whose runs had their own cutoff and k-meshes, with no correction. The electrons' responses are plain r²SCAN's. The spectrum is of independent electrons on a finer mesh, with the empty bands raised by HSE06's shift. Tauc's line is fitted where α is 30,000 to 200,000 per cm, and no gap is given where it ends well below the cells' lowest transitions. The index is at 633 nm, from ε∞ in a finite field, with that spectrum's dispersion.", "check_against_measurements": {"summary": "Against measurements on dense films and bulk glasses of oxides and oxynitrides, this method's mean error, and its root-mean-square error in a change, were: density 1% low and 5% (45 cases); Young's modulus 18% low and 21% (29 cases); index 1% high and 3% (34 cases); dielectric constant κ 3% low and 37% (76 cases); Tauc gap 13% low and 23% (31 cases, and 1 with no value). Over amorphous materials of all sorts, they were 1% high and 2% for 50 bond lengths, and 1% high and 13% for 53 coordination numbers. No formation energy or thermal conductivity was compared.", "properties": {"density": {"bar": "met", "least_change_taken_as_resolved": "12%"}, "Young's modulus": {"bar": "missed, with an error in a change of 21% (23% among films), against a bar of 11% and 64% for predicting no change", "least_change_taken_as_resolved": "26%"}, "refractive index": {"bar": "missed, with an error in a change of 4.1% among films, against a bar of 3.5% and 19% for predicting no change", "least_change_taken_as_resolved": "7%"}, "dielectric constant κ": {"bar": "missed, with an error in a change of 37% (45% among films), against a bar of 15% and 90% for predicting no change", "least_change_taken_as_resolved": "57%"}, "Tauc gap": {"bar": "missed, with an error in a change of 23%, against a bar of 9% and 39% for predicting no change", "least_change_taken_as_resolved": "26%"}, "mean bond length": {"bar": "missed, with an error in a change of 2.7% among films, against a bar of 2% and 22% for predicting no change", "least_change_taken_as_resolved": "4%"}, "mean coordination number": {"bar": "missed, with an error in a change of 13% (15% among films), against a bar of 10% and 69% for predicting no change", "least_change_taken_as_resolved": "17%"}}}, "known_limit": "In the comparison with measurements, five of nine films with much La or Zr had a calculated κ of 1.6 to 1.8 times the measured one, though two of LaLuO₃ had a third too little. So a rise in κ that comes from adding either may not be real.", "atoms_in_the_cell": {"Al": 7, "Hf": 17, "N": 9, "O": 57, "Zr": 13}, "density_g_per_cm3": 7.215, "youngs_modulus_gpa": 170.693, "mean_coordination": 6.0, "mean_bond_length_angstrom": 2.095, "formation_energy_ev_per_atom": -3.313, "bulk_modulus_gpa": 142.583, "shear_modulus_gpa": 65.627, "failures": [], "structure_from_the_learned_potential": {"cubic_cell_side_angstrom": 10.78, "positions_angstrom": {"Al": [[2.087, 3.237, 5.099], [6.309, 10.712, 2.356], [2.851, 10.78, 9.729], [1.274, 4.904, 7.74], [1.01, 9.565, 4.428], [10.407, 0.894, 10.406], [5.253, 6.769, 2.715]], "Hf": [[9.627, 9.601, 7.638], [3.281, 4.291, 2.388], [5.396, 8.231, 8.257], [7.697, 7.181, 10.658], [2.085, 8.886, 7.389], [6.479, 0.131, 5.922], [4.476, 8.97, 0.601], [7.241, 10.32, 9.946], [10.569, 8.171, 10.363], [3.009, 6.436, 5.673], [5.254, 2.019, 0.208], [8.204, 2.199, 7.878], [4.087, 1.586, 7.346], [9.561, 9.399, 2.323], [2.718, 6.785, 9.655], [9.17, 1.013, 4.631], [1.415, 3.171, 10.502]], "N": [[1.987, 6.806, 7.7], [6.152, 8.46, 10.225], [9.644, 0.705, 8.65], [10.145, 2.675, 0.226], [9.023, 2.54, 3.383], [9.544, 2.202, 6.262], [3.365, 8.891, 9.495], [10.247, 5.456, 3.37], [7.136, 0.666, 4.007]], "O": [[3.134, 2.863, 3.707], [4.595, 6.42, 9.103], [8.367, 5.854, 5.65], [6.289, 1.675, 7.213], [4.689, 5.653, 6.334], [7.871, 10.16, 1.559], [5.087, 9.436, 2.692], [9.256, 7.76, 7.02], [7.078, 4.301, 7.151], [3.446, 2.948, 0.744], [3.111, 10.631, 0.775], [6.794, 7.06, 7.401], [5.75, 0.001, 0.504], [10.409, 5.033, 6.945], [7.369, 1.57, 9.78], [6.581, 6.742, 4.116], [0.459, 10.091, 6.328], [0.624, 8.395, 3.062], [8.783, 4.892, 1.262], [4.041, 7.187, 1.333], [6.523, 9.959, 8.035], [8.449, 10.127, 6.027], [8.704, 8.957, 9.594], [1.357, 1.104, 9.865], [5.046, 1.438, 2.37], [6.089, 9.023, 5.349], [5.046, 4.975, 2.788], [0.959, 3.151, 8.368], [10.473, 10.598, 3.725], [1.94, 4.919, 9.547], [0.531, 9.085, 8.752], [1.269, 1.993, 1.847], [9.375, 7.613, 1.25], [9.617, 6.618, 9.523], [4.077, 3.463, 7.821], [2.127, 4.657, 6.135], [1.402, 4.62, 1.391], [4.49, 0.273, 5.748], [4.232, 1.145, 9.367], [7.693, 4.459, 3.816], [5.849, 3.625, 9.963], [1.334, 7.236, 0.4], [4.017, 8.445, 6.734], [2.493, 10.449, 3.823], [10.456, 10.114, 0.564], [6.767, 6.816, 1.609], [8.9, 3.782, 8.78], [5.723, 3.161, 4.904], [2.504, 0.132, 7.892], [8.723, 8.165, 3.759], [6.93, 2.685, 1.275], [4.147, 7.33, 4.112], [2.357, 5.671, 3.655], [2.267, 1.942, 6.242], [2.067, 8.401, 5.326], [0.563, 3.278, 4.295], [7.291, 5.575, 9.595]], "Zr": [[2.898, 1.065, 2.414], [0.724, 1.388, 7.55], [0.945, 6.492, 2.466], [6.311, 4.988, 5.312], [5.452, 4.755, 8.368], [10.454, 3.418, 2.239], [8.314, 6.204, 2.894], [8.062, 3.689, 10.654], [9.675, 4.19, 5.089], [8.68, 5.792, 7.834], [6.797, 2.646, 3.299], [4.113, 9.238, 4.631], [7.776, 7.915, 5.539]]}}, "structure_relaxed_by_dft": {"cubic_cell_side_angstrom": 10.783, "positions_angstrom": {"Al": [[2.134, 3.23, 5.116], [6.321, 10.703, 2.366], [2.853, 10.779, 9.743], [1.287, 4.916, 7.75], [1.002, 9.555, 4.431], [10.409, 0.913, 10.437], [5.232, 6.813, 2.737]], "Hf": [[9.605, 9.611, 7.659], [3.313, 4.31, 2.388], [5.41, 8.216, 8.242], [7.72, 7.106, 10.706], [2.064, 8.897, 7.391], [6.469, 0.138, 5.917], [4.508, 8.958, 0.604], [7.24, 10.279, 9.964], [10.57, 8.167, 10.365], [3.004, 6.437, 5.682], [5.295, 2.008, 0.187], [8.179, 2.197, 7.91], [4.075, 1.574, 7.361], [9.563, 9.407, 2.316], [2.735, 6.796, 9.664], [9.192, 0.983, 4.673], [1.462, 3.186, 10.51]], "N": [[1.982, 6.802, 7.712], [6.156, 8.438, 10.205], [9.64, 0.704, 8.684], [10.154, 2.71, 0.291], [9.04, 2.543, 3.435], [9.566, 2.183, 6.304], [3.368, 8.888, 9.499], [10.201, 5.35, 3.237], [7.17, 0.648, 4.002]], "O": [[3.163, 2.875, 3.711], [4.597, 6.414, 9.065], [8.407, 5.87, 5.591], [6.28, 1.669, 7.212], [4.686, 5.617, 6.307], [7.872, 10.157, 1.551], [5.046, 9.474, 2.715], [9.232, 7.767, 7.045], [7.114, 4.278, 7.112], [3.487, 2.958, 0.752], [3.145, 10.644, 0.774], [6.76, 7.036, 7.309], [5.759, 10.767, 0.512], [10.42, 5.018, 6.931], [7.32, 1.545, 9.769], [6.563, 6.768, 4.157], [0.431, 10.086, 6.32], [0.612, 8.359, 3.097], [8.389, 5.258, 1.054], [4.013, 7.169, 1.33], [6.554, 9.941, 8.02], [8.442, 10.131, 6.031], [8.705, 8.917, 9.622], [1.358, 1.118, 9.889], [5.098, 1.442, 2.361], [6.072, 9.039, 5.345], [5.073, 5.009, 2.806], [0.964, 3.17, 8.392], [10.486, 10.601, 3.719], [1.984, 4.918, 9.564], [0.509, 9.08, 8.743], [1.337, 1.924, 1.864], [9.426, 7.633, 1.27], [9.633, 6.591, 9.528], [4.088, 3.449, 7.844], [2.148, 4.652, 6.148], [1.435, 4.574, 1.392], [4.478, 0.272, 5.759], [4.242, 1.132, 9.375], [7.676, 4.48, 3.76], [5.881, 3.649, 9.96], [1.326, 7.208, 0.396], [4.001, 8.424, 6.728], [2.484, 10.442, 3.838], [10.466, 10.117, 0.564], [6.718, 7.079, 1.698], [8.893, 3.779, 8.798], [5.747, 3.146, 4.892], [2.49, 0.124, 7.912], [8.728, 8.188, 3.769], [6.966, 2.692, 1.261], [4.12, 7.33, 4.111], [2.324, 5.658, 3.651], [2.274, 1.94, 6.265], [2.053, 8.399, 5.346], [0.589, 3.239, 4.357], [7.251, 5.632, 9.47]], "Zr": [[2.98, 1.031, 2.443], [0.698, 1.416, 7.562], [0.92, 6.47, 2.425], [6.325, 4.99, 5.291], [5.475, 4.766, 8.33], [10.581, 3.274, 2.311], [8.268, 6.262, 2.904], [8.021, 3.755, 10.638], [9.667, 4.191, 5.061], [8.7, 5.806, 7.813], [6.821, 2.643, 3.286], [4.093, 9.236, 4.656], [7.76, 7.937, 5.547]]}}, "run_times": ["melt and quench on the learned potential PET-MAD-S 1.6 (with VASP's single points, to correct its pressure), 6 runs (98 to 103 atoms): 7,295 to 9,709 s each on 4 vCPUs (AMD EPYC).", "r²SCAN+rVV10 relaxation in VASP, 6 runs (98 to 103 atoms): 316 to 847 s each on 16 vCPUs (AMD EPYC, Intel Xeon).", "r²SCAN response to a field in VASP, 4 runs (98 to 103 atoms): 1,015 to 2,527 s each on 16 vCPUs (AMD EPYC, Intel Xeon).", "r²SCAN+rVV10 force constants in VASP, 4 runs (98 to 103 atoms): 490 to 752 s each on 16 vCPUs (AMD EPYC, Intel Xeon).", "r²SCAN+rVV10 elastic constants in VASP, 6 runs (98 to 103 atoms): 912 to 1,348 s each on 16 vCPUs (AMD EPYC).", "HSE06 levels in VASP, 4 runs (98 to 103 atoms): 199 to 376 s each on 16 vCPUs (AMD EPYC, Intel Xeon).", "r²SCAN optical spectrum in VASP, 4 runs (98 to 103 atoms): 520 to 826 s each on 16 vCPUs (AMD EPYC)."]}